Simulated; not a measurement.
{"formula": "Sc2Se3", "space_group": "Fddd", "property": "point defect", "of": {"defect": "O on Se's site", "site": ["Se", "16e", 0.3704, 0.125, 0.125]}, "method": {"name": "HSE06 supercell at one k-point, with the atoms held where r²SCAN left them after a search in PBEsol, and corrected for its size", "program": "VASP 6.6.1, with our DFT code for the band gap and the permittivities, and pydefect 0.10.1 for the correction", "known_error": "This sort of defect wasn't checked systematically, but donors' levels deeper than 0.1 eV were 0.3 eV from measured ones on average, and anion vacancies' 0.5 eV."}, "notes": ["VASP then ran HSE06 on one of the defect's structures and on the perfect cell, with the atoms held. Those are the states that were stable in r²SCAN or might become so, and the hybrid hasn't tested any other charge. The valence-band top is the perfect cell's highest level, moved by r²SCAN's step from its k-point to the true top, and the gap of 1.5 eV is HSE06's by our DFT code.", "An electron that might trap itself beside it wasn't sought. Only the nearest neighbours are listed, so longer bonds may be left out."], "values": {"host_band_gap_eV": 1.46, "stable_charges": [0], "transition_levels": []}, "structure": {"origin_choice": 2, "cell": {"a": 7.724, "b": 10.88, "c": 23.077}, "sites": [["Sc", "16g", 0.125, 0.125, 0.042], ["Sc", "16g", 0.125, 0.125, 0.3762], ["Se", "16e", 0.3704, 0.125, 0.125], ["Se", "32h", 0.1198, 0.3722, 0.2066]], "relaxed_in": "r²SCAN", "starting_structure": "a calculated one from the Materials Project"}, "ground_state": {"method": "r²SCAN", "program": "our DFT code", "energy_above_hull_meV_per_atom": 0, "magnetic_order": "none"}, "notes_on_the_results": {"notes": ["Charges from +2 to −2 were calculated, in a supercell of 60 atoms whose images lie 10.9 Å apart. There, at one mean-value k-point, away from Γ, VASP relaxed 16 defect structures with PBEsol, and then, with r²SCAN, the best at each charge that the defect held. A relaxation stops, often at its first step in the second functional, once it is predicted to gain under 4 meV more in the first or 8 meV in the second, and that gain is counted. One that runs out of steps may have up to 50 meV left. The size correction (after Kumagai and Oba) uses a static permittivity of 21 to 22 by axis. Of two sites it is on the one that is lowest at a charge of 0, by 0.12 eV in PBEsol. Its other charges were started only there, and on another site its levels may differ.", "The defect is neutral at every Fermi level, with no level found in the gap. No positive state was found to be stable in the gap. No negative state was found to be stable in the gap.", "Counting from the valence-band top, the study from r²SCAN's energies, in the same gap, has no level in the gap.", "At a charge of 0, it has 3 Sc at 2.04 Å, where Se had 4 Sc at 2.69 to 2.72 Å (of which 1 Sc is now 3.65 Å away), and lies 0.8 Å off the site.", "The remaining notes are on the crystal's structure and ground state.", "At its size, the gap in r²SCAN is typically 20 to 40% too narrow, by our tests, and can be under half the real one."]}, "run_times": {"this_property": ["Our DFT code, r²SCAN single point (20 atoms, 25 k-points): 17 s on 4 vCPUs (Intel Xeon Platinum 8488C).", "Our DFT code, HSE06 single point (20 atoms, 32 k-points): 48 min on 32 vCPUs (AMD EPYC).", "Our DFT code, r²SCAN single point with band energies (20 atoms, 63 k-points, bands at 4 k-points): 27 s on 4 vCPUs (AMD EPYC).", "Our DFT code, r²SCAN DFPT Γ-point phonons, permittivity and Born charges with their ground state (20 atoms, 48 k-points, further k-points of its own for the field's response): 8 s on one H100 GPU.", "pydefect, finite-size charge corrections, 14 runs: 3 s each on 4 vCPUs (AMD EPYC), summing to 42 s.", "Its runs, timed or not, include those on the perfect crystal, and the semilocal search for the defect's structures."]}}